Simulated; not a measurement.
{"film": "amorphous In–Ga–Zn oxide (In:Ga:Zn = 5:1:6)", "defect": "one added H", "series": "Added H atoms in amorphous In–Ga–Zn oxide (In:Ga:Zn = 5:1:6), from site to site", "method": "Plane-wave PAW DFT in our DFT code, at the one k-point (¼, ¼, ¼) and at the film's own fixed lattice. r²SCAN found the structures, with the middle of a smooth cutoff at 330 eV in the searches and then at 540 eV. HSE06, DD-PBE0 and HISS are single points at those structures, at 510 eV. DD-PBE0 has 1/ε∞ = 0.256 of exact exchange, by the film's calculated ε∞, and HISS is a double range-separated hybrid. An even number of electrons was relaxed without spin, and then tested for a lower magnetic state in r²SCAN, but in the hybrids only at saddles with a narrow gap. \"HSE06, relaxed\" is no single point, but has each structure converged again in HSE06. At each charge DFT relaxed starting structures about the site, and for a full shell that stayed there a learned potential proposed more. The lowest form at the site was taken, which needn't be the lowest in the cell. Where hops were searched, it then settled, step by step, into any lower minimum that it reaches with its electrons kept, either over less than 0.2 eV or, if that minimum is no hop away, by a way no higher than its lowest hop. Values are for the settled form unless they say otherwise. H was searched throughout one sphere, of radius 3.5 Å about an O, so its forms lie at different places. At +1 it's a hydroxyl. At −1 it was searched as H⁻ on metal, and separately as a hydroxyl beside two electrons that metals trap within 4.2 Å of the H, and a level takes the lower of those in each method unless it says otherwise. That second search mostly began by drawing two metals together as the O between them made way. It had no learned potential, hops or settling, so how fast its form arises is unknown, and charge 0 wasn't started from it. A hop moves an O or H by over 1.5 Å to another site, or changes what an H is bonded to. It keeps any trapped electrons at every minimum and saddle on its way, and in r²SCAN has a barrier back of at least 0.15 eV. Its barrier is r²SCAN's highest saddle over the start, with no zero-point energy or correction for images. Where it has several, those within 0.1 eV of that one were tested too, and some lower ones, as where its prefactor is large. Its rate adds the waiting time over any of them that lengthens the wait by a quarter or more in some method. An untested one may still be the slowest. A rate is along that one way, and counts no time in any minimum but the start. A hop's end may fall further. A single hop may be undone, so these aren't the activation energies of diffusion. Climbing-image nudged elastic bands (NEBs) ran towards the likeliest neighbouring minima. A saddle was sought at each hump, and any that converged was relaxed down both sides, until saddles, or NEBs with no hump, joined the two ends, or a few rounds had run. The lowest hops found are given, with each sort of end in turn. Rates are from harmonic transition-state theory with quantum modes and no thermal expansion, times Skodje and Truhlar's tunnelling factor for a parabolic barrier. A prefactor is one saddle's rate divided by exp(−barrier/kT), so it includes the zero-point energy, which the barrier leaves out. Every method's rate has r²SCAN's prefactor, in which any other mode within 15 cm⁻¹ of zero counts as 15. The modes are the whole cell's, at the lower cutoff. Structures and charges are r²SCAN's. In, Ga and Zn count as bonded to O within 2.65, 2.35 and 2.5 Å, and to H within 2.45, 2.2 and 2.25. A bond to O is broken or made if it passes that by 0.15 Å on both sides. Coordinates are in Å from the O, the vacant site, the H or the middle of two H.", "film's_making": "The film is modelled by 7 cubic, periodic and stoichiometric cells of 162 atoms, with no surface and no hydrogen of their own. A learned potential cooled each from a melt, at 10 K/ps from 1,900 to 700 K, at no pressure. 1 more of this film's cells was dropped for beginning to crystallise. r²SCAN relaxed the cells to zero pressure, though a cube keeps a shear stress of about 1 GPa, and aged them: it put a vacancy (neutral, and +2) or a proton at each O, or a hydride beside each metal atom, relaxed, undid that and relaxed again, and kept any form that was over 0.04 eV lower with no O–O or metal–metal bond. A wider search can still find lower ones. A sputtered or ALD film isn't made so, and its structure may differ.", "known_errors": "At 34 sites r²SCAN's search was repeated with twice the effort and another seed. Of their 50 lowest barriers, 37 stayed within 0.05 eV. The rest moved by a median of 24%, and three several-fold, mostly as the defect began in another form. At the full cutoff and with opposite finite differences, 12 hops' r²SCAN prefactors moved by 0.08 of a decade (root mean square; 20%), but the harmonic approximation itself wasn't tested. Converged again in cells eight times as large, in r²SCAN at the lower cutoff, 61 barriers moved by 0.10 eV (root mean square; 12% of their mean), and most where the defect rearranges the film widely. Nine more had saddles whose filled level lay over r²SCAN's conduction edge or within 0.3 eV of it, and at least four of those ionised. Even with their electrons kept at the defect, the nine fell by 25% on average (17% in HSE06 at those structures), and two by over 75%. At the same structures, 31 r²SCAN barriers differed in VASP by 0.05 eV (root mean square; 6%). Against the RPA at the same structures, 36 barriers of defects with H were on average 12% lower in r²SCAN, and 7 to 8% in HSE06 and DD-PBE0, while HISS's scattered by 12%. For 24 of bare vacancies, the root mean square difference was 5% in HSE06 and DD-PBE0, 10% in r²SCAN and 14% in HISS. ", "lab_check": "We found no measurement of single hops in a film, or of H⁻'s, so only H⁺'s long-range diffusion was tested. For H⁺ in crystalline In₂O₃, HSE06's diffusivity at 450 °C was 6 times the measured one, within our bar of 30 times, but its activation energy was 44% (0.21 eV) too high, which misses our bar of 25%. In amorphous InGaZnO₄, HSE06's diffusivity (a geometric mean of eight cells) was off from four measured ones by a factor of 12 (from the logarithms' root mean square), within the bar of 30, being about 12 times too low at 100 °C and 19 times too high at 400. Its activation energy was 54% (0.44 eV) over the slope through those four, which misses the bar of 25%, and the other methods' were 46 to 68% over. The search was widened after the first comparison, in which HSE06 had a factor of 14 and 61%. The four are from one study, by way of a later paper's figure, of films rich in H whose ratio we took to be 1:1:1, and don't lie on one line: deuterium's slope up to 200 °C is 0.89 eV, and H's from 300 °C is 1.29. In crystalline ZnO, where we set no bar as measured slopes disagree, HSE06's diffusivity at 300 °C was about 85 times two measured ones, which traps may lower. Models of films' anneals and transistors' drift that were built on like calculations have missed their tests against measurements.", "cell": {"atoms": "In30 Ga6 Zn36 O90", "side_Å": 12.75, "film's_density_g/cm³": 6.14}, "site": "cell 6, site 133, an O that was chosen at random, apart from its cell's others", "charges": [{"charge": "+1", "start": {"hydrogen_is": "a hydroxyl", "hydrogen": [{"nearest_O_Å": 0.971, "next_O_Å": 2.31, "between_those_O_Å": 2.89, "nearest_O's_metals": "In at 2.18 Å (5 O), In at 2.22 Å (6 O), In at 2.55 Å (6 O)", "Bader_charge_e": 0.58}]}, "search": "15 relaxations at neighbouring places, 19 NEBs and 18 saddles", "hops": [{"hop": "the proton moves to another O", "saddles_on_the_way": 1, "H_moves_Å": [1.13], "film's_change": {"furthest_move": "In by 0.36 Å"}, "saddle": {"its_unstable_mode_moves_most": "H", "hydrogen": [{"nearest_O_Å": 1.195, "next_O_Å": 1.28, "between_those_O_Å": 2.41, "nearest_O's_metals": "Ga at 1.90 Å (4 O), Zn at 2.09 Å (4 O), In at 2.35 Å (6 O)", "Bader_charge_e": 0.6}], "atoms_within_3.5_Å_of_the_moving_H_xyz": "H 0.00 0.00 0.00; O -0.09 0.04 1.19; O 0.42 0.41 -1.13; In 0.14 2.23 0.37; Zn 1.34 -1.43 1.62; In 2.51 0.47 -0.72; Ga -1.70 -0.25 2.15; O 2.12 1.91 0.77; O -2.79 -0.62 0.77; O -1.87 2.33 -0.19; O -0.97 -2.09 -1.91; In -0.15 -0.37 -3.10; Ga -1.04 -2.94 -0.33; O 0.32 -3.00 0.94; In -3.06 0.71 -0.76; O 2.98 -1.15 0.57; O -2.19 0.42 -2.64", "imaginary_wavenumber_cm⁻¹": 1021}, "end": {"hydrogen_is": "a hydroxyl", "hydrogen": [{"nearest_O_Å": 0.986, "next_O_Å": 1.88, "between_those_O_Å": 2.69, "nearest_O's_metals": "Ga at 1.93 Å (4 O), Zn at 2.17 Å (4 O), In at 2.48 Å (6 O)", "Bader_charge_e": 0.59}]}, "end_over_the_start_eV": {"r²SCAN": 0.32, "HSE06": 0.34, "DD-PBE0": 0.34, "HISS": 0.4, "HSE06, relaxed": 0.34}, "barrier_eV": {"r²SCAN": 0.5, "HSE06": 0.53, "DD-PBE0": 0.54, "HISS": 0.65, "HSE06, relaxed": 0.54}, "barrier's_range_across_methods": {"eV": 0.15, "percent_of_their_mean": 27}, "zero-point_change_eV": -0.13, "rates": {"100 °C": {"prefactor_THz": 260.0, "log10_of_the_rate_per_second": {"r²SCAN": 7.7, "HSE06": 7.3, "DD-PBE0": 7.1, "HISS": 5.7, "HSE06, relaxed": 7.2}, "range_in_decades": 2.0, "H's_rate_over_D's": 3.5}, "250 °C": {"prefactor_THz": 81.0, "log10_of_the_rate_per_second": {"r²SCAN": 9.1, "HSE06": 8.8, "DD-PBE0": 8.7, "HISS": 7.7, "HSE06, relaxed": 8.7}, "range_in_decades": 1.4, "H's_rate_over_D's": 2.6}, "400 °C": {"prefactor_THz": 44.0, "log10_of_the_rate_per_second": {"r²SCAN": 9.9, "HSE06": 9.7, "DD-PBE0": 9.6, "HISS": 8.8, "HSE06, relaxed": 9.6}, "range_in_decades": 1.1, "H's_rate_over_D's": 2.2}}}, {"hop": "the proton moves to another O", "saddles_on_the_way": 2, "H_moves_Å": [2.09], "film's_change": {"furthest_move": "Ga by 0.77 Å", "move_over_0.5_Å": "1 Ga", "bonds_broken": "1 In–O, 1 Ga–O and 1 Zn–O", "bonds_made": "1 In–O and 1 Ga–O"}, "saddle": {"its_unstable_mode_moves_most": "H", "hydrogen": [{"nearest_O_Å": 1.214, "next_O_Å": 1.26, "between_those_O_Å": 2.43, "nearest_O's_metals": "In at 2.13 Å (5 O), In at 2.18 Å (6 O), In at 2.39 Å (6 O)", "Bader_charge_e": 0.6}], "atoms_within_3.5_Å_of_the_moving_H_xyz": "H 0.00 0.00 0.00; O -1.03 -0.19 -0.62; O 1.21 -0.14 0.35; In 0.90 -1.33 -1.45; O -1.06 1.47 1.73; In -2.25 -0.12 1.13; O 0.46 2.32 -1.26; In 0.96 1.34 2.26; In -1.38 1.50 -1.95; O -0.09 -2.84 -0.05; O -1.48 -1.58 2.48; In 3.30 -0.29 1.00; Zn -0.23 3.48 0.27", "imaginary_wavenumber_cm⁻¹": 1092}, "end": {"hydrogen_is": "a hydroxyl", "hydrogen": [{"nearest_O_Å": 0.995, "next_O_Å": 1.79, "between_those_O_Å": 2.67, "nearest_O's_metals": "In at 2.19 Å (5 O), In at 2.20 Å (6 O), In at 2.46 Å (6 O)", "Bader_charge_e": 0.61}]}, "end_over_the_start_eV": {"r²SCAN": 0.68, "HSE06": 0.73, "DD-PBE0": 0.73, "HISS": 0.86, "HSE06, relaxed": 0.72}, "barrier_eV": {"r²SCAN": 0.85, "HSE06": 0.93, "DD-PBE0": 0.95, "HISS": 1.12, "HSE06, relaxed": 0.93}, "barrier's_range_across_methods": {"eV": 0.28, "percent_of_their_mean": 29}, "zero-point_change_eV": -0.16, "rates": {"100 °C": {"prefactor_THz": 1200.0, "log10_of_the_rate_per_second": {"r²SCAN": 3.6, "HSE06": 2.5, "DD-PBE0": 2.3, "HISS": -0.1, "HSE06, relaxed": 2.5}, "range_in_decades": 3.7, "H's_rate_over_D's": 2.9}, "250 °C": {"prefactor_THz": 370.0, "log10_of_the_rate_per_second": {"r²SCAN": 6.4, "HSE06": 5.6, "DD-PBE0": 5.5, "HISS": 3.7, "HSE06, relaxed": 5.6}, "range_in_decades": 2.7, "H's_rate_over_D's": 2.4}, "400 °C": {"prefactor_THz": 200.0, "log10_of_the_rate_per_second": {"r²SCAN": 8.0, "HSE06": 7.3, "DD-PBE0": 7.2, "HISS": 5.9, "HSE06, relaxed": 7.3}, "range_in_decades": 2.1, "H's_rate_over_D's": 2.1}}}, {"hop": "the proton moves to another O", "saddles_on_the_way": 2, "H_moves_Å": [3.51], "film's_change": {"furthest_move": "Ga by 0.80 Å", "move_over_0.5_Å": "1 Ga and 1 O", "bonds_broken": "2 In–O and 2 Ga–O", "bonds_made": "3 In–O and 1 Ga–O"}, "saddle": {"its_unstable_mode_moves_most": "H", "hydrogen": [{"nearest_O_Å": 1.2, "next_O_Å": 1.25, "between_those_O_Å": 2.41, "nearest_O's_metals": "In at 2.13 Å (5 O), In at 2.13 Å (6 O), In at 2.24 Å (6 O)", "Bader_charge_e": 0.57}], "atoms_within_3.5_Å_of_the_moving_H_xyz": "H 0.00 0.00 0.00; O 1.15 -0.28 -0.22; O -1.03 0.21 0.68; In 0.81 0.00 1.86; In -2.08 -0.75 -0.89; O 0.82 2.39 0.09; In -0.15 1.94 -1.63; O -0.52 -2.23 -1.40; O -1.02 0.26 -2.56; In 1.44 -2.37 -0.53; In 2.64 1.39 -0.32; O 2.84 0.77 1.77; O 0.34 1.58 3.10", "imaginary_wavenumber_cm⁻¹": 1078}, "end": {"hydrogen_is": "a hydroxyl", "hydrogen": [{"nearest_O_Å": 0.986, "next_O_Å": 1.79, "between_those_O_Å": 2.78, "nearest_O's_metals": "In at 2.12 Å (6 O), In at 2.16 Å (6 O), In at 2.28 Å (6 O)", "Bader_charge_e": 0.59}]}, "end_over_the_start_eV": {"r²SCAN": 0.19, "HSE06": 0.22, "DD-PBE0": 0.22, "HISS": 0.24, "HSE06, relaxed": 0.24}, "barrier_eV": {"r²SCAN": 1.04, "HSE06": 1.13, "DD-PBE0": 1.14, "HISS": 1.29, "HSE06, relaxed": 1.1}, "barrier's_range_across_methods": {"eV": 0.24, "percent_of_their_mean": 21}, "zero-point_change_eV": -0.14, "rates": {"100 °C": {"prefactor_THz": 1200.0, "log10_of_the_rate_per_second": {"r²SCAN": 1.0, "HSE06": -0.2, "DD-PBE0": -0.3, "HISS": -2.3, "HSE06, relaxed": 0.2}, "range_in_decades": 3.3, "H's_rate_over_D's": 5.3}, "250 °C": {"prefactor_THz": 270.0, "log10_of_the_rate_per_second": {"r²SCAN": 4.4, "HSE06": 3.6, "DD-PBE0": 3.4, "HISS": 2.0, "HSE06, relaxed": 3.8}, "range_in_decades": 2.3, "H's_rate_over_D's": 3.1}, "400 °C": {"prefactor_THz": 130.0, "log10_of_the_rate_per_second": {"r²SCAN": 6.3, "HSE06": 5.7, "DD-PBE0": 5.6, "HISS": 4.5, "HSE06, relaxed": 5.9}, "range_in_decades": 1.8, "H's_rate_over_D's": 2.5}}}]}, {"charge": "−1", "start": {"hydrogen_is": "H on metal", "hydrogen": [{"nearest_O_Å": 2.196, "its_metals": "In at 1.77 Å (5 O), In at 1.90 Å (5 O)", "Bader_charge_e": -0.4}]}, "search": "22 relaxations at neighbouring places, 11 NEBs and 17 saddles", "ionising": "It can give electrons to the conduction band, as it becomes a hydroxyl. In r²SCAN the lowest such way found has its top 0.48 eV over the start. That is only an upper bound, and has no rate, since the band lies well over its true edge at this k-point. That way is lower than any hop that was found at this charge, so in r²SCAN it would probably ionise first.", "hops": [{"hop": "H moves among the metals", "saddles_on_the_way": 1, "H_moves_Å": [3.63], "film's_change": {"furthest_move": "O by 0.89 Å", "move_over_0.5_Å": "6 O and 2 In", "bonds_broken": "4 In–O and 1 Zn–O", "bonds_made": "2 In–O and 2 Zn–O"}, "saddle": {"its_unstable_mode_moves_most": "H", "hydrogen": [{"nearest_O_Å": 1.926, "its_metals": "In at 1.79 Å (5 O), In at 2.17 Å (5 O), In at 2.34 Å (5 O)", "Bader_charge_e": -0.33}], "atoms_within_3.5_Å_of_the_moving_H_xyz": "H 0.00 0.00 0.00; In 0.93 -1.12 -1.03; O -1.91 -0.08 -0.22; In 1.18 1.28 1.30; O 2.01 -0.58 0.81; In -1.17 1.44 -1.43; O 0.57 2.24 -0.61; O -0.11 -0.14 -2.69; O -0.51 0.96 2.55; Zn -2.26 0.72 1.48; O -0.53 -2.61 1.58; O -0.26 -2.61 -1.97", "imaginary_wavenumber_cm⁻¹": 83}, "end": {"hydrogen_is": "H on metal", "hydrogen": [{"nearest_O_Å": 2.38, "its_metals": "In at 1.99 Å (4 O), In at 2.04 Å (5 O)", "Bader_charge_e": -0.47}]}, "end_over_the_start_eV": {"r²SCAN": 0.52, "HSE06": 0.62, "DD-PBE0": 0.62, "HISS": 0.78}, "barrier_eV": {"r²SCAN": 1.38, "HSE06": 1.45, "DD-PBE0": 1.46, "HISS": 1.62, "HSE06, relaxed": 1.44}, "barrier's_range_across_methods": {"eV": 0.23, "percent_of_their_mean": 16}, "zero-point_change_eV": -0.04, "rates": {"100 °C": {"prefactor_THz": 50.0, "log10_of_the_rate_per_second": {"HSE06": -5.9, "DD-PBE0": -6.0, "HISS": -8.1, "HSE06, relaxed": -5.8}, "range_in_decades": 2.4, "H's_rate_over_D's": 1.3}, "250 °C": {"prefactor_THz": 41.0, "log10_of_the_rate_per_second": {"HSE06": -0.3, "DD-PBE0": -0.4, "HISS": -2.0, "HSE06, relaxed": -0.3}, "range_in_decades": 1.7, "H's_rate_over_D's": 1.2}, "400 °C": {"prefactor_THz": 37.0, "log10_of_the_rate_per_second": {"HSE06": 2.7, "DD-PBE0": 2.7, "HISS": 1.5, "HSE06, relaxed": 2.8}, "range_in_decades": 1.3, "H's_rate_over_D's": 1.1}}, "notes": ["At the saddle, in r²SCAN, the highest filled level lies over the conduction edge or within 0.3 eV of it, so in a larger cell the band may take its electrons.", "At the end, relaxing in HSE06 led to another structure, with a move of 0.7 Å, so that has no value."]}]}], "note_on_the_runs": "A run of rough relaxations has up to four, with the time of all and the steps of the longest.", "run_times": ["rough r²SCAN relaxations of a search, in our DFT code, 10 runs (163 atoms): 147 to 665 s each on 8 vCPUs (AMD EPYC).", "rough r²SCAN bands, with their saddles and descents, in our DFT code, 30 runs (163 atoms): 143 to 1,921 s each on 8 vCPUs (AMD EPYC).", "r²SCAN saddle search and single point, in our DFT code, 5 runs (163 atoms): 275 to 370 s each on 8 vCPUs (AMD EPYC).", "single points in HSE06, DD-PBE0, HISS, with the search for lower states, in our DFT code, 8 runs (163 atoms): 36 to 89 s each on one H200.", "HSE06 saddle search and single point, in our DFT code, 4 runs (163 atoms): 27 to 40 s each on one H200.", "r²SCAN relaxation and single point, in our DFT code, 4 runs (163 atoms): 193 to 304 s each on 8 vCPUs (AMD EPYC).", "HSE06 relaxation and single point, in our DFT code, 4 runs (163 atoms): 21 to 26 s each on one H200.", "the whole cell's rough r²SCAN force constants, by finite differences, in our DFT code, 6 runs (163 atoms): 149 to 182 s each on one H200."]}